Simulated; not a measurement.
{"formula": "NiSO4·H2O", "space_group": "C2/c", "property": "the thermal expansion, the Grüneisen parameter, and the volume and bulk modulus when warm", "method": {"name": "quasi-harmonic phonons, starting from the crystal as relaxed in r²SCAN+U (U = 2.4 eV on Ni)", "program": "The DFT code; the learned potential PET-OMat", "settings": {"functional": "PBEsol", "axes": false}, "run_in": "PBEsol", "by_quantity": ["bulk modulus: PBEsol, Reuss's bound at 300 K, on the crystal relaxed again in that", "Grüneisen parameter: PBEsol, quasi-harmonic to first order, at 300 K, on the crystal relaxed again in that", "heat capacity: PBEsol, quasi-harmonic to first order, at constant pressure, with the electrons' part, if any, at 300 K, on the crystal relaxed again in that", "linear thermal expansion: PBEsol, quasi-harmonic to first order, at 300 K, on the crystal relaxed again in that; a mean over directions", "mean linear thermal expansion: PBEsol, quasi-harmonic to first order, on the crystal relaxed again in that; a mean over directions"], "in_general": "Phonons at a few wavevectors are calculated with the crystal pulled and pushed, after relaxing it in the chosen functional. Grüneisen's relation gives the expansion, at the volume of 0 K. Further anharmonicity and magnetic disorder are left out. For 50 simple crystals at 300 K, PBEsol and r²SCAN were typically 5–10% off measurement, and one time in ten a quarter off (Adachi, 2009; Corruccini and Gniewek, 1961; others). The DFT code gives the forces and stresses. Our own scripts take the compliance and the phonons by finite differences, and sum over the modes. Learned potentials, on structures that they relaxed, usually guide the choice of wavevectors and swelling.", "caveats": ["Learned potentials only chose its wavevectors and screened its stability.", "This first-order formula was chosen here over the full quasi-harmonic one because it matched measured expansions better, and this crystal may have been among those compared."]}, "structure": {"cell": {"a": 6.762, "b": 7.693, "c": 7.409, "beta": 116.82}, "sites": [["Ni", "4c", 0.25, 0.25, 0], ["H", "8f", 0.0871, 0.0454, 0.7038], ["S", "4e", 0, 0.4107, 0.25], ["O", "4e", 0, 0.8793, 0.25], ["O", "8f", 0.0162, 0.302, 0.0943], ["O", "8f", 0.2009, 0.4767, 0.8425]], "relaxed_in": "r²SCAN+U (U = 2.4 eV on Ni)", "starting_structure": "a measured one from the Crystallography Open Database"}, "values": {"mean_linear_thermal_expansion_at_300_K_by_PBEsol_in_10⁻⁶/K": 10.5, "mean_linear_thermal_expansion_from_300_to_1000_K_by_PBEsol_in_10⁻⁶/K": 12.5, "mean_Grüneisen_parameter_at_300_K_by_PBEsol": 0.8, "thermal_pressure_coefficient_at_300_K_by_PBEsol_in_MPa/K": 1.97, "Reuss_bulk_modulus_at_300_K_by_PBEsol_in_GPa": "61.0 (and 64.5 at 0 K without vibrations)", "heat_capacity_at_constant_pressure_at_300_K_by_PBEsol_in_J/(K·mol_of_atoms)": 14.1, "volume_at_300_K_with_vibrations_by_PBEsol_in_Å³_per_atom": "9.5 (and 9.38 without them)", "mean_linear_thermal_expansion_at_300_K_in_the_full_quasi-harmonic_approximation_by_PBEsol_in_10⁻⁶/K": 11.0, "share_of_the_positive_part_of_the_expansion_at_300_K_that_modes_with_a_negative_Grüneisen_parameter_cancel_by_PBEsol_in_%": 2}, "notes_on_the_results": {"notes": ["Thermal expansion, quasi-harmonic to first order, in the DFT code with PBEsol, after relaxing the crystal again in that method, to 9.38 Å³ per atom. Its largest moment there is 1.56 μB, where r²SCAN+U gave 1.73. The phonons are frozen waves at one special wavevector, in a supercell of 36 atoms, with the crystal pulled and pushed by up to 0.8%. The wavevectors were chosen by the learned potential PET-OMat, which gives 10.7 × 10⁻⁶/K for the mean coefficient, on a structure that the potential relaxed and DFT didn't. In our tests such a set typically missed a denser one's mean coefficient by 1%, and one time in ten by 4%.", "At 300 K the mean linear coefficient is 10.5 × 10⁻⁶/K. The mean coefficient is 3.9 at 100 K, 8.5 at 200 K, 11.6 at 400 K, 12.2 at 500 K, 12.9 at 700 K, 13.2 at 1000 K and 13.3 at 1300 K, and averages 12.5 from 300 to 1000 K. The modes and the stiffness are kept as at 0 K, so a real crystal's coefficient usually rises further when hot.", "At 300 K the coefficient is the mean Grüneisen parameter, 0.80, times the heat capacity, 2.47 J/(K cm³), over three times the bulk modulus, 62.4 GPa by Reuss's bound, all at the volume that zero-point motion gives at 0 K. The first two multiply to the thermal pressure coefficient, by which the pressure rises at fixed volume: 1.97 MPa/K. The full quasi-harmonic approximation, which lets the crystal soften as it swells and here, as a simplification, takes each frequency as a straight line in the strain, gives 11.0 × 10⁻⁶/K, and in insulators tends to overshoot.", "The lowest third of the modes, at 191 cm⁻¹ on average and with 60% of their kinetic energy on O, have a Grüneisen parameter of 0.80, and add 5.8 × 10⁻⁶/K to the mean coefficient. For the middle third (493 cm⁻¹, 74% on O) those are 0.90 and 4.5, and for the highest (1525 cm⁻¹, 53% on H) 0.25 and 0.2. In our test, a finer set of wavevectors typically moved such a parameter by under 0.1, but by up to 0.4, and a frequency by up to 6%. Modes with a negative Grüneisen parameter cancel 2% of what the rest adds.", "Zero-point motion changes the static crystal's volume by +0.78%, and warming to 300 K by a further +0.52%, which makes 9.50 Å³ per atom. That takes the bulk modulus from the static crystal's 64.5 GPa to 61.0. The heat capacity at 300 K is 14.0 J/(K·mol of atoms) at constant volume, and 14.1 at constant pressure.", "The calculated modes' frequencies follow, in cm⁻¹ at the volume of 0 K, with each one's Grüneisen parameter under an even pressure in brackets. At the zone-boundary point q = (1, 0, 0) ≡ (0, 1, 0): 103 (−0.52), 114 (0.91), 122 (0.43), 136 (0.65), 151 (0.77), 156 (0.79), 164 (0.61), 170 (0.84), 187 (1.05), 190 (0.66), 194 (0.61), 200 (0.32), 218 (1.12), 231 (1.08), 248 (0.73), 275 (1.21), 287 (1.18), 296 (2.18), 315 (1.29), 315 (1.08), 326 (2.06), 354 (1.15), 365 (1.99), 374 (2.70), 376 (0.30), 380 (0.31), 525 (0.52), 526 (0.57), 560 (0.25), 573 (0.16), 590 (0.39), 592 (0.35), 592 (0.18), 604 (0.25), 753 (0.36), 758 (0.39), 939 (0.27), 942 (0.25), 957 (0.12), 998 (0.27), 1010 (0.29), 1039 (0.25), 1054 (0.37), 1063 (0.41), 1088 (0.28), 1126 (0.23), 1138 (0.26), 1145 (0.21), 1528 (−0.24), 1554 (−0.18), 2939 (−0.35), 2940 (−0.34), 2974 (−0.24), 3019 (−0.19). Here q is in the reciprocal axes of the conventional cell. After ≡ comes the shortest equivalent wavevector.", "In DFT the crystal is stable at the wavevectors that were calculated, near the volume that zero-point motion gives it, and hasn't been tested elsewhere. It is stable throughout the zone in the learned potential PET-OMat, on a structure that the potential relaxed and DFT didn't. Left out are defects, melting and other changes of phase, and any anharmonicity beyond the modes' shift with strain. The spins keep their order at 0 K, so what its loss does to the volume, which makes Invar and other magnets shrink, is left out too."], "on_the_method": {"caveats": ["The wavevectors were chosen by the learned potential PET-OMat, which gives 10.7 × 10⁻⁶/K for the mean coefficient, on a structure that the potential relaxed and DFT didn't. In our tests such a set typically missed a denser one's mean coefficient by 1%, and one time in ten by 4%.", "For the middle third (493 cm⁻¹, 74% on O) those are 0.90 and 4.5, and for the highest (1525 cm⁻¹, 53% on H) 0.25 and 0.2. In our test, a finer set of wavevectors typically moved such a parameter by under 0.1, but by up to 0.4, and a frequency by up to 6%."]}}, "run_times": {"this_calculation": ["PBEsol single point, 68 runs (36 atoms, spin-polarised): from 6 s (72 k-points) to 37 s (80 k-points) on 16 vCPUs, summing to 20 min.", "PBEsol relaxation (36 atoms, 36 k-points, spin-polarised, 7 steps): 34 s on 16 vCPUs (Intel Xeon).", "The learned potential PET-OMat, relaxation, and quasi-harmonic phonons in supercells (18-atom unit cell): 78 s on 4 vCPUs (AMD EPYC).", "Together these used 5.6 vCPU-hours."]}}